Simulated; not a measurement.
{"formula": "Tb3CuSiS7", "space_group": "P6_3", "property": "lattice thermal conductivity", "of": {"temperature_K": 300}, "method": {"name": "the phonons' Boltzmann equation with three-phonon, four-phonon and isotope scattering, and wave-like tunnelling between branches, on forces from r²SCAN", "program": "Our DFT code, phono3py 4.13 and FourPhonon 1.3, with our own scripts for the force constants", "known_error": "In our test of r²SCAN near 300 K on 44 crystals that are bonded in three dimensions, it lay typically 13% above single crystals' measured values and 50% above polycrystals', and one in ten was off by a factor of 2."}, "notes": ["The crystal is taken as perfectly ordered, and any mixing of its elements on one kind of site, as in a solid solution, would usually lower the conductivity, and greatly if their masses differ widely.", "The conductivity is a mean over directions, for the perfect lattice as it is at 0 K, whether or not that survives to this temperature.", "The force constants were fitted to the forces in 58 randomly displaced supercells, with Born charges found by perturbation theory in our DFT code with r²SCAN.", "The strongest bonds set the cubic forces' share, which says little of a loosely held atom.", "The carriers' medians are weighted by the heat that each mode carries, and that of the free path needn't be the product of the other two. These medians follow whichever modes still carry the heat, so more scattering can raise them.", "Branches are counted from the lowest at each wavevector.", "The phonons' mesh has 275 wavevectors, and a listed mode's share of the heat is that of all its equivalent wavevectors together. The modes nearest Γ also stand for the longer waves that the mesh misses, so their shares, and those of the lowest frequencies, depend on the mesh.", "Tunnelling between branches is in the conductivity, and is left out of the shares of the heat and of the medians.", "The 4f levels of Tb, which scatter phonons and hold heat in a real crystal, are left out.", "An element's sites are numbered in the order in which the structure lists them.", "Wavevectors q are in the reciprocal axes of the conventional cell.", "Our tests of these vibrations against measurement had no crystal with a partly filled 4f shell in the core.", "The remaining notes are on the crystal's structure and ground state.", "Tb is calculated as trivalent, with its 4f electrons held in the core, so their moment and levels are left out. Its PAW file is pslibrary's, regenerated with an added f projector that was set by agreement with VASP.", "r²SCAN puts Cu's and Ag's filled d levels too high, so such a compound's gap is typically 0.6 to 1.1 eV too narrow, and can close."], "structure": {"cell": {"a": 9.91, "c": 5.696}, "sites": [["Tb", "6c", 0.128, 0.3572, 0], ["Cu", "2a", 0, 0, 0.4608], ["Si", "2b", "1/3", "2/3", 0.589], ["S", "2b", "1/3", "2/3", 0.2205], ["S", "6c", 0.0928, 0.256, 0.4751], ["S", "6c", 0.1076, 0.5842, 0.7367]], "relaxed_in": "r²SCAN", "starting_structure": "a calculated one from the Materials Project"}, "values": {"conductivity_W_per_m_K": 2.2, "conductivity_by_axis_W_per_m_K": {"a": 2.0, "b": 2.0, "c": 2.6}, "isotopically_pure_conductivity_W_per_m_K": 2.3, "conductivity_in_100_nm_grains_W_per_m_K": 1.5, "conductivity_by_axis_within_one_100_nm_grain_W_per_m_K": {"a": 1.3, "b": 1.3, "c": 1.9}, "frequency_below_which_heat_is_carried_in_100_nm_grains_cm-1": {"50%": 45, "90%": 116}, "percent_of_heat_by_the_lowest_three_branches_in_100_nm_grains": 69, "lattice_thermal_diffusivity_mm2_per_s": 1.2, "isochoric_heat_capacity_MJ_per_m3_K": 1.83, "heat_carriers": {"median_free_path_nm": 50, "median_speed_km_per_s": 2.4, "median_lifetime_ps": 17, "percent_of_heat_capacity_that_carries_half_the_heat": 0.36}, "frequency_below_which_heat_is_carried_cm-1": {"50%": 40, "90%": 92}, "percent_of_heat_by_frequency_cm-1": {"0 to 20": 4, "20 to 40": 44, "40 to 60": 30, "60 to 80": 8, "80 to 100": 3, "100 to 120": 3, "120 to 140": 1, "140 to 160": 1, "over 160": 4}, "percent_of_heat_by_branch": {"1": 24, "2": 30, "3": 25, "4": 3, "5": 2, "6": 2, "7 to 72": 14}, "modes_that_carry_the_most_heat": [{"branch": 3, "at": "q = (1/5, 0, 1/11)", "equivalent_wavevectors": 12, "frequency_cm-1": 45, "speed_km_per_s": 4.3, "lifetime_ps": 18, "percent_of_heat": 10.1}, {"branch": 3, "at": "q = (1/5, 0, 0)", "equivalent_wavevectors": 6, "frequency_cm-1": 38, "speed_km_per_s": 4.5, "lifetime_ps": 20, "percent_of_heat": 7.4}, {"branch": 2, "at": "q = (1/5, 0, 1/11)", "equivalent_wavevectors": 12, "frequency_cm-1": 26, "speed_km_per_s": 2.6, "lifetime_ps": 32, "percent_of_heat": 6.3}, {"branch": 2, "at": "q = (1/5, 0, 0)", "equivalent_wavevectors": 6, "frequency_cm-1": 22, "speed_km_per_s": 2.7, "lifetime_ps": 47, "percent_of_heat": 6.3}, {"branch": 1, "at": "q = (1/5, 0, 1/11)", "equivalent_wavevectors": 12, "frequency_cm-1": 23, "speed_km_per_s": 2.4, "lifetime_ps": 30, "percent_of_heat": 5.1}, {"branch": 1, "at": "q = (1/5, 0, 0)", "equivalent_wavevectors": 6, "frequency_cm-1": 21, "speed_km_per_s": 2.7, "lifetime_ps": 37, "percent_of_heat": 4.9}, {"branch": 3, "at": "q = (0, 0, 1/11)", "equivalent_wavevectors": 2, "frequency_cm-1": 24, "speed_km_per_s": 4.4, "lifetime_ps": 55, "percent_of_heat": 4.2}, {"branch": 2, "at": "q = (0, 0, 1/11)", "equivalent_wavevectors": 2, "frequency_cm-1": 15, "speed_km_per_s": 2.7, "lifetime_ps": 82, "percent_of_heat": 2.4}], "heat_capacity_weighted_anharmonic_linewidth_percent_of_frequency": 1.6, "cubic_forces_at_classical_thermal_displacements_percent_of_harmonic": 16, "four_phonon_percent_of_heat_carrying_phonons_scattering": 6, "tunnelling_percent_of_conductivity": 9}, "ground_state": {"method": "r²SCAN", "program": "our DFT code", "energy_above_hull_meV_per_atom": 0, "magnetic_order_without_4f_moments": "none"}, "notes_on_the_results": {"notes": ["The conductivity would be 7% higher without four-phonon scattering, and unchanged in the relaxation-time approximation.", "Our own correction for the longest sound waves, which phono3py's mesh samples poorly, gives 17% of the conductivity.", "The grains' walls are taken to scatter every phonon. The conductivity in grains includes 0.19 W/(m K) of tunnelling, which was calculated again with the walls' scattering added to the modes' widths. The values by axis within one grain include tunnelling.", "Tunnelling isn't calculated again for the mean values without four-phonon scattering and with one isotope of each element, but is held at 0.19 W/(m K).", "By the fitted force constants, the lowest optical mode at Γ is 50 cm⁻¹, moving the atoms mostly perpendicular to c, with 80% of its kinetic energy on Tb and 14% on S (10% on S2); and the lowest mode of the waves that double the cell, at M, is 45 cm⁻¹, moving the atoms mostly perpendicular to c, with 71% of its kinetic energy on Tb and 20% on S (12% on S2). A mode can be low because its atoms are heavy, so these shares needn't show which atom is held most loosely.", "A separate calculation of its harmonic spectrum, by frozen waves, found no imaginary mode at its own wavevectors."]}, "run_times": {"this_property": ["Drawing of randomly displaced supercells: 2 s on 4 vCPUs (AMD EPYC).", "Our DFT code, r²SCAN single point, 62 runs: from 13 s (72 atoms, 3 k-points) to 73 s (120 atoms, 9 k-points) on 16 vCPUs (AMD EPYC), summing to 31 min.", "Our DFT code, r²SCAN DFPT permittivity and Born charges with their ground state (24 atoms, 45 k-points, 288-point k-mesh for the field's response in a reduced basis): 9.8 min on 16 vCPUs (AMD EPYC).", "phono3py and FourPhonon, phonon Boltzmann transport with three-phonon scattering and randomly sampled four-phonon processes, after a fit of force constants to given forces (24 atoms, 275 three-phonon q-points): 7.1 min on 16 vCPUs (AMD EPYC).", "Together these used 13 vCPU-hours."]}}